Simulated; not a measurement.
{"material": "PtSn₄ on Ge(001)", "family": "metallic compounds on silicon and germanium", "design": {"semiconductor": "Ge", "face": "(001)", "contact": "PtSn4"}, "name": "PtSn₄ on Ge(001)", "semiconductor": "Ge", "semiconductor_face": "(001)", "contact": "PtSn4", "contact_structure": "relaxed from COD 1522862", "contact_space_group": "Ccce", "spin": "none, so any magnetic order is left out", "terminating_element": null, "segregated_element": null, "method": "Periodic cells of alternating semiconductor and contact, each with two interfaces and its own orientation of the contact, which takes the strain. The learned potential PET-MAD chose each cell's endings and arrangement. Our DFT code then relaxed all but the semiconductor's middle in r²SCAN (PAW, 480 eV). A barrier joins r²SCAN's Fermi level to the bulk's HSE06 band edges through the electrostatic potential in that middle, with spin–orbit coupling in the valence edge. It and the interface energy are means of the cell's two interfaces. The interface energy is against the bulk semiconductor and the strained contact, whose strain energy is the learned potential's, at the chemical potentials given, which are in the middle of any range that is left free, and against the pure element for any added atoms. That with no reservoir has each cell at the potentials that favour it least, of those that the two crystals allow. A relaxation has settled once its forces are under 0.12 eV/Å and the next step promises under 0.03 eV, or once they are under 0.35 eV/Å and two steps have gained under 0.03 eV.", "check_against_measurements": {"summary": "This method failed its comparison with measurements on such contacts. Against published barriers of 12 compound contacts on Si and Ge, half of them sputtered nitrides and most with one reading, it was 0.30 eV off (root mean square). The difference between two contacts was 0.36 eV off, which is worse than the 0.26 eV of predicting none, and had the right sign in only 7 of 18 pairs that differ by 0.2 eV or more. Three of the nitrides, including the worst miss, had an amorphous layer at the interface, which the calculation lacks, but it fails without them too. SiGe and interface energies are unchecked. So these values are this method's, and aren't known to be a real contact's.", "properties": {}}, "known_limit": "In the comparison with measurements, six of the seven contacts on Ge whose electron barriers were calculated under 0.35 eV measure 0.49 to 0.60 eV. So a low calculated electron barrier on Ge, or a high one for holes, is probably not a real contact's.", "notes": ["every interface is clean and at 0 K; the search lets the outer 3 to 4 Å of each crystal mix, which for a reactive metal can take up most or all of the contact, as that may be only 11 Å thick", "the search is short and can miss the lowest arrangement, and the barriers have no image lowering or band bending", "the k-mesh is shifted to leave out the zone's centre, so states at a band's very edge aren't sampled; a negative barrier means that the Fermi level lies in the band, and its size is rough", "VASP supplied the band edges' small steps from the k-mesh to the true extrema, and the spin–orbit shift"], "caution": "Some of these results are doubtful; see the notes after them.", "electron_barrier_eV": 0.68, "hole_barrier_eV": -0.02, "hse06_band_gap_eV": 0.65, "interface_energy_J_per_m2": 0.62, "interface_energy_with_no_reservoir_J_per_m2": 0.71, "values_are": "means over the cells", "cells_without_a_result": 0, "barrier_standard_error_eV": 0.1, "barrier_standard_error_is": "from the 0.14 eV by which such a contact's cells usually scatter", "chemical_potentials_against_the_elements_eV": {"Ge": 0.0, "Pt": -0.8, "Sn": -0.2}, "cells": [{"contact_face": "(010)", "contact_strains_percent": [-1.4, -1.9], "area_angstrom2": 80.5, "formula": "Ge89Pt12Sn48", "electron_barrier_eV": 0.72, "hole_barrier_eV": -0.07, "interface_energy_J_per_m2": 0.63, "k_mesh": [4, 4, 1], "largest_force_eV_per_angstrom": 0.073, "relaxation_settled": true, "thickest_mixed_layer_angstrom": 0.0, "contact_atoms": 60, "contact_atoms_over_3.6_angstrom_from_the_semiconductors": 46, "structure_from_the_learned_potential": {"lattice_angstrom": [[4.013, 8.027, 0.0], [-8.027, 4.013, 0.0], [-0.911, 1.189, 43.845]], "species": ["Sn", "Sn", "Sn", "Sn", "Sn", "Sn", "Sn", "Sn", "Pt", "Pt", "Pt", "Pt", "Sn", "Sn", "Sn", "Sn", "Sn", "Sn", "Sn", "Sn", "Ge", "Ge", "Ge", "Ge", "Ge", "Ge", "Ge", "Ge", "Ge", "Ge", "Ge", "Ge", "Ge", "Ge", "Ge", "Ge", "Ge", "Ge", "Ge", "Ge", "Ge", "Ge", "Ge", "Ge", "Ge", "Ge", "Ge", "Ge", "Ge", "Ge", "Ge", "Ge", "Ge", "Ge", "Ge", "Ge", "Ge", "Ge", "Ge", "Ge", "Ge", "Ge", "Ge", "Ge", "Ge", "Ge", "Ge", "Ge", "Ge", "Ge", "Ge", "Ge", "Ge", "Ge", "Ge", "Ge", "Ge", "Ge", "Ge", "Ge", "Ge", "Ge", "Ge", "Ge", "Ge", "Ge", "Ge", "Ge", "Ge", "Ge", "Ge", "Ge", "Ge", "Ge", "Ge", "Ge", "Ge", "Ge", "Ge", "Ge", "Ge", "Ge", "Ge", "Ge", "Ge", "Ge", "Ge", "Ge", "Ge", "Sn", "Sn", "Sn", "Sn", "Sn", "Sn", "Sn", "Sn", "Pt", "Pt", "Pt", "Pt", "Sn", "Sn", "Sn", "Sn", "Sn", "Sn", "Sn", "Sn", "Sn", "Sn", "Sn", "Sn", "Sn", "Sn", "Sn", "Sn", "Pt", "Pt", "Pt", "Pt", "Sn", "Sn", "Sn", "Sn", "Sn", "Sn", "Sn", "Sn"], "cartesian_positions_angstrom": [[-1.648, 7.698, -18.34], [1.654, 4.416, -18.34], [-4.365, 5.714, -18.324], [-3.662, 10.408, -18.308], [0.334, 1.686, -18.272], [-4.338, 2.403, -18.273], [-1.661, 4.331, -18.258], [1.662, 7.776, -18.249], [-4.011, 8.057, -16.969], [-0.002, 6.051, -16.815], [-6.016, 4.047, -16.805], [-2.006, 2.039, -16.651], [2.377, 5.638, -15.323], [-2.38, 6.465, -15.32], [0.23, 8.374, -15.287], [-0.234, 3.726, -15.287], [-0.278, 0.304, -15.276], [-3.73, 3.778, -15.272], [-2.437, 9.673, -15.255], [-5.592, 6.453, -15.256], [-4.003, 8.016, -13.202], [0.792, 8.042, -12.676], [-0.778, 4.024, -12.674], [3.33, 8.087, -12.619], [-3.313, 3.975, -12.615], [-4.055, 9.952, -11.52], [-3.948, 6.113, -11.503], [0.008, 6.034, -11.427], [-0.107, 2.059, -11.317], [-3.886, 1.978, -11.314], [-2.017, 10.049, -10.072], [-5.994, 6.021, -10.067], [2.022, 5.923, -9.978], [-2.001, 6.135, -9.968], [-1.996, 2.015, -9.766], [-6.015, 4.02, -8.609], [-6.017, 7.967, -8.536], [-1.998, 8.107, -8.535], [2.011, 7.948, -8.502], [-1.996, 4.105, -8.499], [-3.989, 12.02, -7.123], [-4.028, 4.042, -7.123], [-4.009, 8.031, -7.114], [0.0, 8.032, -7.093], [0.012, 4.018, -7.091], [0.004, 10.053, -5.688], [-4.016, 6.031, -5.68], [-4.008, 10.03, -5.68], [-0.001, 1.995, -5.688], [0.001, 6.025, -5.672], [2.007, 6.02, -4.257], [-2.007, 2.007, -4.257], [-2.007, 6.02, -4.257], [-2.007, 10.033, -4.257], [-6.02, 6.02, -4.257], [2.007, 8.027, -2.838], [-2.007, 4.013, -2.838], [-2.007, 8.027, -2.838], [-6.02, 4.013, -2.838], [-6.02, 8.027, -2.838], [-4.013, 8.027, -1.419], [0.0, 0.0, -1.419], [0.0, 4.013, -1.419], [0.0, 8.027, -1.419], [-4.013, 4.013, -1.419], [-4.013, 10.033, 0.0], [0.0, 2.007, 0.0], [0.0, 6.02, 0.0], [0.0, 10.033, 0.0], [-4.013, 6.02, 0.0], [-2.007, 6.02, 1.419], [-2.007, 10.033, 1.419], [-6.02, 6.02, 1.419], [2.007, 6.02, 1.419], [-2.007, 2.007, 1.419], [-2.007, 8.027, 2.838], [-6.02, 4.013, 2.838], [-6.02, 8.027, 2.838], [2.007, 8.027, 2.838], [-2.007, 4.013, 2.838], [0.0, 4.013, 4.257], [0.0, 8.027, 4.257], [-4.013, 4.013, 4.257], [-4.013, 8.027, 4.257], [0.0, 0.0, 4.257], [-0.014, 6.019, 5.687], [-0.031, 10.042, 5.69], [-4.027, 6.018, 5.68], [-3.995, 10.025, 5.687], [0.02, 2.008, 5.679], [-2.009, 2.069, 7.052], [2.018, 5.93, 7.078], [-2.039, 6.102, 7.111], [-6.01, 5.938, 7.14], [-2.02, 10.048, 7.185], [2.027, 8.021, 8.342], [-2.045, 4.095, 8.496], [-5.985, 7.922, 8.559], [-2.062, 8.059, 8.644], [-6.032, 3.992, 8.696], [0.099, 7.976, 9.824], [-0.019, 4.01, 9.891], [3.863, 8.019, 9.97], [-3.954, 3.99, 10.086], [-4.069, 8.033, 10.164], [0.636, 6.009, 11.199], [-0.798, 2.05, 11.212], [-3.327, 1.862, 11.224], [-4.799, 10.124, 11.433], [-3.764, 5.964, 11.945], [-1.081, 5.78, 13.249], [-2.696, 8.874, 13.751], [-5.768, 7.358, 13.769], [-0.689, 2.881, 13.795], [-5.157, 3.845, 13.814], [0.673, 8.963, 13.831], [3.315, 7.432, 13.941], [-7.009, 5.274, 15.345], [-0.944, 7.38, 15.362], [-2.954, 3.127, 15.404], [-4.843, 9.22, 15.511], [-1.334, 4.978, 16.662], [1.38, 6.824, 16.716], [-4.603, 4.868, 16.74], [-3.235, 7.554, 16.835], [1.396, 3.566, 16.843], [-3.267, 10.99, 16.874], [-1.286, 1.541, 16.888], [-0.61, 9.588, 16.896], [-0.252, 8.598, 19.694], [-6.267, 6.619, 19.675], [-4.282, 3.925, 19.652], [1.731, 5.953, 19.627], [-1.586, 5.858, 19.596], [-7.601, 3.894, 19.706], [-1.579, 2.55, 19.689], [-3.58, 8.562, 19.669], [2.094, 8.254, 21.186], [-3.917, 6.238, 21.162], [-1.916, 10.254, 21.184], [0.09, 4.241, 21.169], [-5.573, 4.546, 22.686], [0.435, 6.551, 22.662], [-2.251, 4.608, 22.68], [-4.26, 10.62, 22.687], [-3.586, 1.873, 22.703], [-5.593, 7.882, 22.67], [-0.266, 1.926, 22.694], [-2.261, 7.927, 22.667]]}, "structure_relaxed_in_r2scan": {"lattice_angstrom": [[4.013, 8.027, 0.0], [-8.027, 4.013, 0.0], [-0.911, 1.202, 43.897]], "species": ["Sn", "Sn", "Sn", "Sn", "Sn", "Sn", "Sn", "Sn", "Pt", "Pt", "Pt", "Pt", "Sn", "Sn", "Sn", "Sn", "Sn", "Sn", "Sn", "Sn", "Ge", "Ge", "Ge", "Ge", "Ge", "Ge", "Ge", "Ge", "Ge", "Ge", "Ge", "Ge", "Ge", "Ge", "Ge", "Ge", "Ge", "Ge", "Ge", "Ge", "Ge", "Ge", "Ge", "Ge", "Ge", "Ge", "Ge", "Ge", "Ge", "Ge", "Ge", "Ge", "Ge", "Ge", "Ge", "Ge", "Ge", "Ge", "Ge", "Ge", "Ge", "Ge", "Ge", "Ge", "Ge", "Ge", "Ge", "Ge", "Ge", "Ge", "Ge", "Ge", "Ge", "Ge", "Ge", "Ge", "Ge", "Ge", "Ge", "Ge", "Ge", "Ge", "Ge", "Ge", "Ge", "Ge", "Ge", "Ge", "Ge", "Ge", "Ge", "Ge", "Ge", "Ge", "Ge", "Ge", "Ge", "Ge", "Ge", "Ge", "Ge", "Ge", "Ge", "Ge", "Ge", "Ge", "Ge", "Ge", "Ge", "Sn", "Sn", "Sn", "Sn", "Sn", "Sn", "Sn", "Sn", "Pt", "Pt", "Pt", "Pt", "Sn", "Sn", "Sn", "Sn", "Sn", "Sn", "Sn", "Sn", "Sn", "Sn", "Sn", "Sn", "Sn", "Sn", "Sn", "Sn", "Pt", "Pt", "Pt", "Pt", "Sn", "Sn", "Sn", "Sn", "Sn", "Sn", "Sn", "Sn"], "cartesian_positions_angstrom": [[-1.668, 7.667, -18.363], [1.677, 4.431, -18.372], [-4.389, 5.694, -18.33], [-3.629, 10.41, -18.332], [0.318, 1.666, -18.259], [-4.315, 2.401, -18.267], [-1.62, 4.319, -18.285], [1.638, 7.755, -18.277], [-4.01, 8.051, -16.988], [0.0, 6.042, -16.831], [-6.017, 4.034, -16.778], [-2.0, 2.024, -16.682], [2.371, 5.601, -15.314], [-2.365, 6.482, -15.317], [0.261, 8.361, -15.254], [-0.253, 3.722, -15.259], [-0.285, 0.314, -15.233], [-3.722, 3.734, -15.243], [-2.477, 9.65, -15.214], [-5.555, 6.444, -15.228], [-4.011, 8.059, -13.102], [0.824, 8.031, -12.643], [-0.81, 4.033, -12.647], [3.355, 8.078, -12.57], [-3.342, 3.989, -12.575], [-4.062, 9.956, -11.441], [-3.955, 6.13, -11.456], [0.005, 6.03, -11.41], [-0.106, 2.071, -11.302], [-3.9, 1.966, -11.305], [-2.014, 10.04, -10.035], [-6.001, 6.033, -10.04], [2.0, 5.93, -9.938], [-1.992, 6.132, -9.943], [-2.003, 2.019, -9.764], [-6.016, 4.024, -8.6], [-6.015, 7.974, -8.513], [-2.005, 8.095, -8.512], [2.005, 7.96, -8.497], [-2.002, 4.1, -8.497], [-3.991, 12.021, -7.121], [-4.03, 4.046, -7.119], [-4.011, 8.032, -7.097], [-0.001, 8.034, -7.087], [0.006, 4.016, -7.089], [0.003, 10.055, -5.687], [-4.017, 6.03, -5.675], [-4.009, 10.034, -5.677], [-0.002, 1.995, -5.688], [0.0, 6.024, -5.672], [2.007, 6.02, -4.257], [-2.007, 2.007, -4.257], [-2.007, 6.02, -4.257], [-2.007, 10.033, -4.257], [-6.02, 6.02, -4.257], [2.007, 8.027, -2.838], [-2.007, 4.013, -2.838], [-2.007, 8.027, -2.838], [-6.02, 4.013, -2.838], [-6.02, 8.027, -2.838], [-4.013, 8.027, -1.419], [0.0, 0.0, -1.419], [0.0, 4.013, -1.419], [0.0, 8.027, -1.419], [-4.013, 4.013, -1.419], [-4.013, 10.033, 0.0], [0.0, 2.007, 0.0], [0.0, 6.02, 0.0], [0.0, 10.033, 0.0], [-4.013, 6.02, 0.0], [-2.007, 6.02, 1.419], [-2.007, 10.033, 1.419], [-6.02, 6.02, 1.419], [2.007, 6.02, 1.419], [-2.007, 2.007, 1.419], [-2.007, 8.027, 2.838], [-6.02, 4.013, 2.838], [-6.02, 8.027, 2.838], [2.007, 8.027, 2.838], [-2.007, 4.013, 2.838], [0.0, 4.013, 4.257], [0.0, 8.027, 4.257], [-4.013, 4.013, 4.257], [-4.013, 8.027, 4.257], [0.0, 0.0, 4.257], [-0.013, 6.018, 5.69], [-0.029, 10.042, 5.686], [-4.029, 6.015, 5.673], [-3.997, 10.022, 5.684], [0.014, 2.009, 5.674], [-2.011, 2.066, 7.05], [2.018, 5.938, 7.081], [-2.046, 6.086, 7.104], [-6.013, 5.95, 7.122], [-2.021, 10.044, 7.168], [2.016, 8.026, 8.338], [-2.037, 4.085, 8.492], [-5.997, 7.923, 8.545], [-2.066, 8.053, 8.621], [-6.04, 3.995, 8.661], [0.079, 7.964, 9.815], [-0.019, 4.017, 9.896], [3.866, 8.031, 9.946], [-3.969, 3.975, 10.052], [-4.071, 8.046, 10.134], [0.64, 6.015, 11.2], [-0.812, 2.047, 11.18], [-3.331, 1.862, 11.183], [-4.794, 10.132, 11.388], [-3.743, 5.954, 11.895], [-1.078, 5.77, 13.248], [-2.717, 8.839, 13.716], [-5.761, 7.326, 13.736], [-0.687, 2.844, 13.757], [-5.145, 3.892, 13.755], [0.687, 8.968, 13.778], [3.322, 7.42, 13.881], [-6.99, 5.274, 15.318], [-0.934, 7.42, 15.342], [-2.956, 3.128, 15.363], [-4.817, 9.214, 15.49], [-1.323, 4.991, 16.642], [1.392, 6.84, 16.684], [-4.603, 4.882, 16.692], [-3.205, 7.545, 16.818], [1.41, 3.594, 16.815], [-3.271, 11.004, 16.848], [-1.249, 1.554, 16.82], [-0.597, 9.618, 16.893], [-0.209, 8.632, 19.678], [-6.257, 6.649, 19.646], [-4.306, 3.957, 19.625], [1.702, 5.972, 19.617], [-1.597, 5.828, 19.58], [-7.617, 3.859, 19.692], [-1.535, 2.539, 19.655], [-3.538, 8.556, 19.658], [2.109, 8.242, 21.208], [-3.924, 6.266, 21.166], [-1.905, 10.26, 21.196], [0.103, 4.248, 21.187], [-5.503, 4.534, 22.736], [0.463, 6.555, 22.698], [-2.225, 4.637, 22.688], [-4.221, 10.652, 22.721], [-3.608, 1.846, 22.726], [-5.622, 7.85, 22.706], [-0.323, 1.952, 22.744], [-2.287, 7.939, 22.692]]}}, {"contact_face": "(110)", "contact_strains_percent": [-1.4, -3.8], "area_angstrom2": 80.5, "formula": "Ge90Pt13Sn43", "electron_barrier_eV": 0.63, "hole_barrier_eV": 0.02, "interface_energy_J_per_m2": 0.61, "k_mesh": [4, 4, 1], "largest_force_eV_per_angstrom": 0.086, "relaxation_settled": true, "thickest_mixed_layer_angstrom": 0.0, "contact_atoms": 56, "contact_atoms_over_3.6_angstrom_from_the_semiconductors": 41, "structure_from_the_learned_potential": {"lattice_angstrom": [[4.013, 8.027, 0.0], [-8.027, 4.013, 0.0], [-1.737, -1.993, 42.725]], "species": ["Pt", "Pt", "Sn", "Sn", "Sn", "Sn", "Sn", "Sn", "Sn", "Pt", "Pt", "Sn", "Sn", "Sn", "Ge", "Ge", "Ge", "Ge", "Ge", "Ge", "Ge", "Ge", "Ge", "Ge", "Ge", "Ge", "Ge", "Ge", "Ge", "Ge", "Ge", "Ge", "Ge", "Ge", "Ge", "Ge", "Ge", "Ge", "Ge", "Ge", "Ge", "Ge", "Ge", "Ge", "Ge", "Ge", "Ge", "Ge", "Ge", "Ge", "Ge", "Ge", "Ge", "Ge", "Ge", "Ge", "Ge", "Ge", "Ge", "Ge", "Ge", "Ge", "Ge", "Ge", "Ge", "Ge", "Ge", "Ge", "Ge", "Ge", "Ge", "Ge", "Ge", "Ge", "Ge", "Ge", "Ge", "Ge", "Ge", "Ge", "Ge", "Ge", "Ge", "Ge", "Ge", "Ge", "Ge", "Ge", "Ge", "Ge", "Ge", "Ge", "Ge", "Ge", "Ge", "Ge", "Ge", "Ge", "Ge", "Ge", "Ge", "Ge", "Ge", "Ge", "Sn", "Pt", "Pt", "Sn", "Sn", "Pt", "Sn", "Sn", "Sn", "Sn", "Sn", "Pt", "Pt", "Sn", "Sn", "Sn", "Sn", "Sn", "Sn", "Sn", "Sn", "Sn", "Pt", "Pt", "Sn", "Sn", "Sn", "Sn", "Sn", "Sn", "Sn", "Sn", "Pt", "Pt", "Sn", "Sn", "Sn", "Sn", "Sn", "Sn", "Sn", "Sn"], "cartesian_positions_angstrom": [[-2.542, 4.647, -18.255], [-4.581, 10.624, -17.935], [0.926, 7.829, -17.708], [-4.441, 5.801, -16.766], [-0.031, 1.084, -16.666], [-0.813, 5.085, -16.31], [-2.329, 10.548, -16.181], [-2.563, 7.768, -15.385], [2.149, 5.732, -15.675], [0.048, 7.39, -15.174], [-6.024, 4.797, -14.763], [2.051, 8.909, -14.419], [-1.963, 3.715, -14.119], [-5.805, 7.354, -14.03], [-4.328, 4.16, -13.012], [-7.782, 4.193, -13.008], [-0.661, 7.961, -12.864], [-3.466, 7.994, -12.693], [0.098, 3.969, -12.534], [-0.138, 10.089, -11.57], [-3.935, 10.151, -11.542], [-0.032, 6.076, -11.347], [-3.938, 5.971, -11.334], [0.049, 1.929, -11.255], [2.063, 6.086, -10.058], [-2.096, 1.986, -10.052], [-2.019, 10.09, -9.974], [-5.954, 6.038, -9.89], [-1.982, 5.954, -9.868], [1.991, 8.045, -8.569], [2.037, 4.082, -8.562], [-2.02, 8.046, -8.553], [-2.014, 3.935, -8.511], [-5.988, 4.025, -8.493], [-0.01, 8.018, -7.126], [0.02, 4.006, -7.126], [4.005, 8.05, -7.125], [-4.008, 8.056, -7.106], [-3.999, 3.996, -7.066], [0.001, 10.011, -5.671], [-4.011, 6.034, -5.682], [-4.014, 10.059, -5.684], [0.008, 2.013, -5.683], [-0.005, 6.014, -5.693], [2.007, 6.02, -4.257], [-2.007, 2.007, -4.257], [-2.007, 6.02, -4.257], [-2.007, 10.033, -4.257], [-6.02, 6.02, -4.257], [2.007, 8.027, -2.838], [-2.007, 4.013, -2.838], [-2.007, 8.027, -2.838], [-6.02, 4.013, -2.838], [-6.02, 8.027, -2.838], [-4.013, 8.027, -1.419], [0.0, 0.0, -1.419], [0.0, 4.013, -1.419], [0.0, 8.027, -1.419], [-4.013, 4.013, -1.419], [-4.013, 10.033, 0.0], [0.0, 2.007, 0.0], [0.0, 6.02, 0.0], [0.0, 10.033, 0.0], [-4.013, 6.02, 0.0], [-2.007, 6.02, 1.419], [-2.007, 10.033, 1.419], [-6.02, 6.02, 1.419], [2.007, 6.02, 1.419], [-2.007, 2.007, 1.419], [-2.007, 8.027, 2.838], [-6.02, 4.013, 2.838], [-6.02, 8.027, 2.838], [2.007, 8.027, 2.838], [-2.007, 4.013, 2.838], [0.0, 4.013, 4.257], [0.0, 8.027, 4.257], [-4.013, 4.013, 4.257], [-4.013, 8.027, 4.257], [0.0, 0.0, 4.257], [0.001, 6.02, 5.681], [-0.007, 10.032, 5.678], [-4.039, 6.024, 5.684], [-4.0, 10.032, 5.69], [-0.007, 2.003, 5.686], [-2.021, 1.977, 7.101], [-2.023, 6.07, 7.087], [2.015, 5.988, 7.106], [-1.993, 10.042, 7.134], [-6.04, 6.003, 7.136], [-2.052, 4.035, 8.438], [1.999, 7.983, 8.542], [-5.976, 8.008, 8.561], [-1.965, 8.052, 8.584], [-6.075, 4.002, 8.602], [-0.054, 4.063, 9.83], [-4.004, 4.033, 9.94], [0.046, 7.931, 10.04], [-3.952, 8.05, 10.045], [3.934, 7.872, 10.061], [-0.142, 2.035, 11.172], [-3.934, 2.01, 11.311], [-0.023, 5.888, 11.5], [-3.704, 5.993, 11.446], [-4.297, 9.91, 11.736], [-6.041, 6.692, 12.687], [-1.878, 5.794, 13.12], [1.72, 5.35, 13.178], [-2.204, 8.454, 13.304], [-6.873, 3.814, 13.571], [-4.521, 2.48, 13.622], [-1.836, 2.587, 13.178], [1.923, 7.832, 14.374], [-3.983, 4.981, 14.595], [-4.508, 9.093, 15.176], [-0.094, 4.312, 14.914], [-3.882, 11.607, 16.179], [-1.945, 5.663, 16.259], [-1.407, 10.449, 16.132], [-6.504, 5.989, 16.254], [-0.308, 7.773, 16.336], [-3.712, 7.334, 17.407], [-1.691, 1.356, 17.318], [-3.569, 4.08, 17.786], [2.397, 6.163, 17.908], [-6.858, 3.646, 18.752], [-0.742, 5.591, 18.678], [-5.377, 5.912, 19.038], [0.637, 7.944, 19.076], [0.079, 2.846, 19.313], [-1.931, 8.912, 19.306], [-5.077, 8.38, 20.304], [-3.059, 2.397, 20.278], [-3.07, 5.811, 20.653], [2.876, 7.832, 20.764], [-6.228, 5.372, 21.642], [-0.25, 7.329, 21.67], [-0.79, 2.294, 21.948], [-2.827, 8.287, 21.906], [0.635, 4.602, 22.27], [-5.464, 2.622, 22.094], [-4.54, 10.095, 23.219], [-2.539, 4.207, 23.142], [-4.48, 6.823, 23.678], [1.53, 8.878, 23.656], [0.361, 2.065, 24.52], [-1.847, 8.541, 24.575]]}, "structure_relaxed_in_r2scan": {"lattice_angstrom": [[4.013, 8.027, 0.0], [-8.027, 4.013, 0.0], [-1.733, -1.844, 42.694]], "species": ["Pt", "Pt", "Sn", "Sn", "Sn", "Sn", "Sn", "Sn", "Sn", "Pt", "Pt", "Sn", "Sn", "Sn", "Ge", "Ge", "Ge", "Ge", "Ge", "Ge", "Ge", "Ge", "Ge", "Ge", "Ge", "Ge", "Ge", "Ge", "Ge", "Ge", "Ge", "Ge", "Ge", "Ge", "Ge", "Ge", "Ge", "Ge", "Ge", "Ge", "Ge", "Ge", "Ge", "Ge", "Ge", "Ge", "Ge", "Ge", "Ge", "Ge", "Ge", "Ge", "Ge", "Ge", "Ge", "Ge", "Ge", "Ge", "Ge", "Ge", "Ge", "Ge", "Ge", "Ge", "Ge", "Ge", "Ge", "Ge", "Ge", "Ge", "Ge", "Ge", "Ge", "Ge", "Ge", "Ge", "Ge", "Ge", "Ge", "Ge", "Ge", "Ge", "Ge", "Ge", "Ge", "Ge", "Ge", "Ge", "Ge", "Ge", "Ge", "Ge", "Ge", "Ge", "Ge", "Ge", "Ge", "Ge", "Ge", "Ge", "Ge", "Ge", "Ge", "Ge", "Sn", "Pt", "Pt", "Sn", "Sn", "Pt", "Sn", "Sn", "Sn", "Sn", "Sn", "Pt", "Pt", "Sn", "Sn", "Sn", "Sn", "Sn", "Sn", "Sn", "Sn", "Sn", "Pt", "Pt", "Sn", "Sn", "Sn", "Sn", "Sn", "Sn", "Sn", "Sn", "Pt", "Pt", "Sn", "Sn", "Sn", "Sn", "Sn", "Sn", "Sn", "Sn"], "cartesian_positions_angstrom": [[-2.586, 4.58, -18.2], [-4.603, 10.592, -17.932], [0.934, 7.782, -17.692], [-4.469, 5.8, -16.722], [-0.039, 1.063, -16.661], [-0.774, 5.083, -16.328], [-2.398, 10.507, -16.114], [-2.578, 7.714, -15.33], [2.272, 5.821, -15.577], [0.052, 7.379, -15.142], [-6.045, 4.778, -14.731], [2.053, 8.912, -14.414], [-1.941, 3.716, -14.114], [-5.81, 7.36, -14.014], [-4.325, 4.166, -13.014], [-7.801, 4.183, -12.976], [-0.666, 7.973, -12.827], [-3.427, 8.007, -12.654], [0.108, 3.986, -12.518], [-0.142, 10.103, -11.553], [-3.946, 10.152, -11.514], [-0.043, 6.084, -11.317], [-3.941, 5.971, -11.336], [0.039, 1.934, -11.241], [2.059, 6.09, -10.033], [-2.1, 1.986, -10.034], [-2.026, 10.101, -9.959], [-5.958, 6.039, -9.891], [-1.997, 5.957, -9.85], [1.993, 8.046, -8.552], [2.031, 4.075, -8.559], [-2.022, 8.052, -8.548], [-2.016, 3.941, -8.503], [-5.986, 4.034, -8.486], [-0.01, 8.02, -7.119], [0.02, 4.007, -7.123], [4.01, 8.058, -7.117], [-4.012, 8.056, -7.105], [-4.001, 3.998, -7.062], [0.002, 10.014, -5.671], [-4.012, 6.034, -5.682], [-4.016, 10.058, -5.685], [0.009, 2.017, -5.678], [-0.006, 6.013, -5.691], [2.007, 6.02, -4.257], [-2.007, 2.007, -4.257], [-2.007, 6.02, -4.257], [-2.007, 10.033, -4.257], [-6.02, 6.02, -4.257], [2.007, 8.027, -2.838], [-2.007, 4.013, -2.838], [-2.007, 8.027, -2.838], [-6.02, 4.013, -2.838], [-6.02, 8.027, -2.838], [-4.013, 8.027, -1.419], [0.0, 0.0, -1.419], [0.0, 4.013, -1.419], [0.0, 8.027, -1.419], [-4.013, 4.013, -1.419], [-4.013, 10.033, 0.0], [0.0, 2.007, 0.0], [0.0, 6.02, 0.0], [0.0, 10.033, 0.0], [-4.013, 6.02, 0.0], [-2.007, 6.02, 1.419], [-2.007, 10.033, 1.419], [-6.02, 6.02, 1.419], [2.007, 6.02, 1.419], [-2.007, 2.007, 1.419], [-2.007, 8.027, 2.838], [-6.02, 4.013, 2.838], [-6.02, 8.027, 2.838], [2.007, 8.027, 2.838], [-2.007, 4.013, 2.838], [0.0, 4.013, 4.257], [0.0, 8.027, 4.257], [-4.013, 4.013, 4.257], [-4.013, 8.027, 4.257], [0.0, 0.0, 4.257], [0.002, 6.017, 5.679], [0.0, 10.031, 5.674], [-4.036, 6.025, 5.682], [-3.996, 10.031, 5.686], [0.004, 2.004, 5.683], [-2.012, 1.977, 7.087], [-2.023, 6.068, 7.082], [2.019, 5.978, 7.092], [-1.985, 10.047, 7.123], [-6.034, 5.999, 7.138], [-2.048, 4.033, 8.42], [2.012, 7.975, 8.504], [-5.981, 8.004, 8.558], [-1.962, 8.058, 8.566], [-6.065, 3.998, 8.598], [-0.066, 4.043, 9.821], [-3.986, 4.038, 9.939], [0.063, 7.924, 10.003], [-3.946, 8.044, 10.028], [3.932, 7.865, 10.025], [-0.21, 2.012, 11.155], [-3.845, 1.998, 11.285], [-0.022, 5.896, 11.458], [-3.692, 5.997, 11.439], [-4.333, 9.927, 11.685], [-6.066, 6.661, 12.645], [-1.843, 5.867, 13.104], [1.702, 5.342, 13.146], [-2.196, 8.511, 13.257], [-6.902, 3.792, 13.537], [-4.496, 2.522, 13.568], [-1.796, 2.462, 13.277], [1.914, 7.747, 14.386], [-3.921, 4.984, 14.591], [-4.509, 9.029, 15.144], [-0.065, 4.27, 14.918], [-3.869, 11.552, 16.148], [-1.908, 5.641, 16.256], [-1.376, 10.452, 16.099], [-6.498, 5.941, 16.246], [-0.295, 7.768, 16.363], [-3.688, 7.316, 17.391], [-1.678, 1.305, 17.317], [-3.581, 4.095, 17.797], [2.354, 6.117, 17.832], [-6.855, 3.643, 18.739], [-0.743, 5.577, 18.687], [-5.369, 5.914, 19.028], [0.645, 7.932, 19.089], [0.082, 2.837, 19.314], [-1.937, 8.886, 19.305], [-5.105, 8.38, 20.293], [-3.044, 2.383, 20.292], [-3.09, 5.841, 20.632], [2.894, 7.844, 20.742], [-6.254, 5.41, 21.647], [-0.238, 7.367, 21.68], [-0.798, 2.315, 21.959], [-2.846, 8.31, 21.867], [0.649, 4.618, 22.251], [-5.458, 2.63, 22.104], [-4.512, 10.139, 23.239], [-2.532, 4.235, 23.163], [-4.517, 6.92, 23.67], [1.478, 8.944, 23.624], [0.252, 2.203, 24.622], [-1.901, 8.617, 24.595]]}}], "notes_on_the_results": {"notes": ["at hole barriers under 0.02 eV the Fermi level is inside r²SCAN's own valence band, whose holes may hold the barrier up", "the search could add or remove atoms at the chemical potentials given, as if from a reservoir, and the interface energy includes what that gained; had the two crystals been their only source, with pure elements left over, the same cells would give 0.71 J/m², or less if those elements reacted in turn"]}, "run_times": ["structure search with the learned potential PET-MAD, 2 runs (146 to 149 atoms): 667 to 869 s each on 16 vCPUs (AMD EPYC).", "r²SCAN relaxation in our DFT code, 2 runs (146 to 149 atoms): 165 to 205 s each on 16 vCPUs (AMD EPYC).", "r²SCAN single point in our DFT code (149 atoms): 816 s on 60 vCPUs (AMD EPYC).", "r²SCAN single point in our DFT code (146 atoms): 233 s on 60 vCPUs (Intel Xeon)."]}